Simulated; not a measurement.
{"material": "amorphous SiO₂/largely crystalline HfO₂ with an oxide layer of 50% Dy and 50% La, at 3.6×10¹⁴ cations/cm²", "family": "thinner and thicker dipole layers between amorphous silica and largely crystalline hafnia", "design": {"dopant": "La", "codopant": "Dy", "share": 50, "cations": 4}, "added_cations_1e14_per_cm2": {"Dy": 1.81, "La": 1.81}, "method": "Learned potentials made this structure. NEP89 quenched the two films, and PET-MAD relaxed them, and then, with every mass set to 25 u, melted the middle of the stack at 5000 K, held it at 3200 K for 4.5 ps, cooled it to 1400 K in 9 ps and then to 100 K, and relaxed it. r²SCAN in our DFT code at 500 eV (PAW, Γ point, dipole correction) then relaxed it for up to 12 steps, towards 0.12 eV/Å. Atoms tagged 0 stayed where the potentials put them, and those tagged 2 moved as one body. The undoped stacks' and crystalline oxides' values were calculated beforehand in our DFT code, with the same PAW files. A threshold shift is the vacuum step of a blank, which is the same stack with a layer of HfO₂, less this stack's. The learned potential is poor for open 4f shells, so it melted Y in place of Dy, and only the DFT relaxation tells the two apart. There Dy is trivalent, with its 4f electrons held in the core, so their levels are left out of the gap. The blank's layer has as many cations as this one. What HSE06 adds to the blank is taken from a blank with eight. No cell was tested for whether bonds still join the silica to the hafnia.", "check_against_measurements": "At this dose the method failed its check. With La, Al and Y, mean shifts from the blank were 0.165 V off, where predicting no shift gives 0.166, though the three came out in the measured order. From the stack with no layer, which wasn't the check's zero, they were 0.05 V off. The measured values were interpolated or scaled from other doses, and the other elements and quantities are unchecked at this one. Measured with Dy alone, in other stacks: about −0.25 V from a 1 nm cap, of which an unknown share reached the interface (Van Elshocht et al., Journal of Vacuum Science and Technology B 27, 209, 2009). Measured with La alone, in other stacks: −55 mV for each 10¹⁴/cm² (Suarez-Segovia et al., IEEE Electron Device Letters), and −0.35 V from a cap of unknown dose (Sato et al., VLSI Symposium 2008).", "limits": "There is no silicon channel, gate metal or fixed charge, and the layer was put at the interface by hand. The potentials have no explicit long-range electrostatics. PET-MAD's energies favour large dipoles more than r²SCAN's do, so it probably exaggerates differences between layers. The slab's free faces can set its gap. The melt's height is fixed by an assumed volume for each oxide, which the added thickness mostly repeats.", "note": "This is one small glass. Its step scatters from glass to glass by 0.6 to 1.2 V, depending on the layer, so only the mean of many is a prediction. A state's shares are as our DFT code divides it among the atoms, and another division would give other shares.", "caution": "Some of these results are doubtful; see the notes after them.", "zero_of_the_shifts": "The blank only adds HfO₂ to HfO₂, which should shift nothing, yet its vacuum step lies 0.21 ± 0.05 V from that of the stack with no layer, for an unknown cause. So the zero of these shifts is unsure by about that much, and those from the blank were mostly more negative than the measured ones.", "threshold_shift_of_all_cells_V": {"mean": -0.312, "standard_error": 0.072, "cells": 128, "mean_from_the_stack_with_no_layer": -0.099}, "r2SCAN": {"vacuum_step_hafnia_less_silica_eV": -0.838, "slab_gap_eV": 4.373, "highest_filled_state_shares": {"O": 0.95, "Si": 0.0, "Hf": 0.04, "Dy": 0.0, "La": 0.0}, "lowest_empty_state_shares": {"O": 0.26, "Si": 0.01, "Hf": 0.1, "Dy": 0.02, "La": 0.62}, "threshold_shift_V": -1.014, "largest_force_left_eV_per_angstrom": 0.08, "dopants": {"Dy": {"effective_coordination_number": 5.5, "oxygen_bond_angstrom": 2.268, "share_of_its_oxygens_on_Si": 0.42, "share_of_its_oxygens_on_Hf": 0.67}, "La": {"effective_coordination_number": 5.01, "oxygen_bond_angstrom": 2.427, "share_of_its_oxygens_on_Si": 0.55, "share_of_its_oxygens_on_Hf": 0.64}}, "Si_O_Si_bridges": 43, "oxygens_on_one_Si": 10, "O_O_bonds": 0}, "structure_from_the_learned_potentials": {"cell_angstrom": [10.5, 10.5, 28.0], "elements": "O O O O Si O Si O O O O O Si O O Si Si Si O Si Si O O O Si O Si O O Si O O O Si O O O O O Si Si O O Si O O O O O Si Si O O O O O O Si Si O Si O O O Si Si O O Si O O Si O O Hf Hf O O O O O O O O O Hf Hf O Hf O Hf Hf Hf Hf O O Hf O Hf O O O O O O O O Hf Hf O Hf Hf Hf O O O Hf O O O O O O Hf O Hf O O O O O O Hf Hf O O O Hf O O O O Hf Hf Dy O O La La O O O O Dy", "tags": "1011000011011110101110010000111011011111000100010111010000001110010100101121121211222112121112222122121112122222112222212112111112122121111222121111111111", "positions_angstrom": [[4.75, 6.649, 13.079], [8.443, 6.073, 7.864], [4.408, 4.15, 11.98], [5.209, 0.21, 12.212], [9.724, 2.888, 8.346], [2.887, 0.908, 8.05], [4.263, 3.494, 7.018], [10.034, 6.24, 5.854], [0.748, 9.24, 10.155], [9.266, 1.965, 9.6], [4.219, 4.968, 6.351], [0.566, 7.824, 12.34], [3.64, 1.771, 9.242], [4.881, 6.224, 10.493], [0.16, 6.093, 14.461], [7.697, 0.242, 5.875], [2.929, 3.778, 11.368], [8.454, 5.959, 6.231], [7.139, 1.561, 11.117], [3.9, 6.932, 14.436], [5.188, 5.591, 11.956], [3.634, 6.554, 8.213], [2.22, 6.694, 6.048], [3.722, 5.488, 15.183], [1.938, 1.7, 6.964], [7.77, 4.581, 5.641], [6.352, 8.117, 6.135], [4.83, 7.526, 5.991], [8.918, 6.006, 10.713], [6.001, 0.443, 10.802], [8.728, 3.505, 11.839], [3.028, 2.708, 6.262], [8.912, 8.779, 8.993], [8.752, 5.332, 9.219], [8.655, 2.882, 7.158], [7.46, 4.412, 9.728], [4.512, 8.281, 15.131], [2.569, 4.976, 10.324], [2.925, 2.242, 10.675], [8.686, 2.021, 11.114], [7.491, 9.409, 8.518], [9.236, 10.458, 5.432], [0.541, 7.594, 7.949], [1.641, 8.589, 11.346], [6.641, 9.567, 5.403], [3.904, 3.24, 8.61], [10.012, 4.357, 8.98], [6.735, 9.767, 9.931], [6.643, 8.289, 7.718], [3.397, 6.342, 9.822], [7.925, 4.79, 11.28], [2.377, 9.763, 12.128], [7.672, 0.173, 7.51], [0.38, 8.864, 14.762], [0.144, 10.117, 7.717], [0.609, 8.67, 5.548], [5.844, 3.1, 6.847], [0.024, 8.908, 8.797], [0.727, 7.261, 6.349], [7.322, 1.73, 5.323], [0.801, 7.457, 13.91], [2.082, 3.369, 12.695], [2.622, 7.56, 10.54], [1.306, 0.767, 5.792], [0.179, 10.134, 6.086], [1.196, 10.074, 15.575], [0.671, 2.4, 7.764], [6.754, 5.298, 12.229], [3.73, 6.478, 6.615], [7.495, 7.1, 5.589], [4.941, 0.988, 9.687], [7.357, 3.101, 6.23], [9.083, 1.726, 15.085], [2.42, 1.609, 18.269], [7.48, 7.042, 22.249], [1.247, 3.485, 18.454], [10.433, 7.233, 17.147], [8.628, 1.793, 22.677], [5.162, 3.538, 17.012], [8.954, 3.544, 20.864], [7.957, 0.002, 16.974], [10.324, 8.922, 19.049], [3.378, 5.289, 22.674], [0.98, 3.54, 20.671], [0.941, 8.792, 22.629], [1.268, 10.491, 18.621], [9.553, 0.357, 13.85], [8.629, 8.791, 22.677], [6.532, 3.541, 18.542], [6.229, 3.545, 20.664], [3.938, 8.603, 17.279], [4.024, 1.871, 16.933], [1.286, 6.986, 18.562], [7.48, 3.543, 22.25], [3.384, 8.796, 22.673], [6.188, 8.794, 22.618], [4.82, 8.795, 21.143], [0.045, 3.531, 16.814], [10.072, 8.793, 21.155], [3.383, 1.793, 22.673], [7.608, 5.309, 18.77], [3.699, 3.543, 20.856], [7.634, 8.825, 18.911], [2.401, 5.177, 18.727], [2.407, 8.84, 18.749], [3.704, 7.043, 20.864], [2.554, 9.944, 16.381], [4.819, 1.795, 21.143], [7.483, 0.041, 22.25], [0.939, 1.794, 22.631], [10.071, 1.794, 21.156], [2.233, 3.541, 22.254], [6.492, 0.08, 18.558], [7.982, 9.758, 13.968], [8.952, 7.046, 20.858], [6.183, 5.294, 22.621], [2.233, 7.043, 22.254], [6.23, 7.041, 20.662], [0.982, 7.046, 20.67], [5.096, 5.219, 19.035], [3.703, 0.045, 20.857], [2.648, 3.571, 16.755], [5.098, 1.759, 18.909], [2.238, 0.042, 22.255], [1.187, 0.725, 14.432], [6.557, 7.026, 18.59], [9.584, 1.079, 12.052], [10.382, 1.763, 18.879], [7.641, 1.78, 18.74], [0.935, 5.297, 22.622], [2.671, 6.996, 17.054], [8.626, 5.295, 22.673], [4.817, 5.292, 21.145], [3.903, 5.267, 17.32], [6.187, 1.796, 22.617], [5.099, 8.806, 18.981], [10.421, 5.231, 18.971], [9.02, 1.894, 17.126], [7.854, 7.242, 16.942], [8.956, 0.043, 20.864], [0.982, 0.042, 20.674], [6.231, 0.042, 20.664], [9.028, 8.775, 17.453], [10.067, 5.296, 21.149], [9.102, 5.387, 17.167], [5.17, 6.929, 17.174], [4.083, 1.444, 14.908], [5.916, 10.154, 14.576], [1.517, 4.24, 14.822], [0.108, 10.398, 16.804], [7.891, 3.509, 16.948], [5.142, 10.481, 16.957], [2.401, 7.337, 13.998], [3.041, 1.083, 12.935]]}, "structure_after_r2SCAN": {"cell_angstrom": [10.5, 10.5, 28.0], "elements": "O O O O Si O Si O O O O O Si O O Si Si Si O Si Si O O O Si O Si O O Si O O O Si O O O O O Si Si O O Si O O O O O Si Si O O O O O O Si Si O Si O O O Si Si O O Si O O Si O O Hf Hf O O O O O O O O O Hf Hf O Hf O Hf Hf Hf Hf O O Hf O Hf O O O O O O O O Hf Hf O Hf Hf Hf O O O Hf O O O O O O Hf O Hf O O O O O O Hf Hf O O O Hf O O O O Hf Hf Dy O O La La O O O O Dy", "tags": "1011000011011110101110010000111011011111000100010111010000001110010100101121121211222112121112222122121112122222112222212112111112122121111222121111111111", "positions_angstrom": [[4.682, 6.551, 12.858], [8.443, 6.073, 7.864], [4.446, 3.997, 11.884], [5.196, 0.145, 12.113], [9.724, 2.888, 8.346], [2.887, 0.908, 8.05], [4.263, 3.494, 7.018], [10.034, 6.24, 5.854], [0.817, 9.203, 10.126], [9.252, 1.936, 9.554], [4.219, 4.968, 6.351], [0.58, 7.673, 12.201], [3.675, 1.751, 9.207], [4.949, 6.046, 10.364], [-0.072, 5.906, 14.252], [7.697, 0.242, 5.875], [2.943, 3.68, 11.316], [8.454, 5.959, 6.231], [7.157, 1.537, 11.119], [3.883, 6.688, 14.259], [5.22, 5.437, 11.843], [3.634, 6.554, 8.213], [2.22, 6.694, 6.048], [3.926, 5.222, 14.964], [1.938, 1.7, 6.964], [7.77, 4.581, 5.641], [6.352, 8.117, 6.135], [4.83, 7.526, 5.991], [8.908, 5.969, 10.719], [6.022, 0.439, 10.75], [8.789, 3.436, 11.803], [3.028, 2.708, 6.262], [8.916, 8.784, 9.001], [8.743, 5.319, 9.216], [8.655, 2.882, 7.158], [7.477, 4.365, 9.717], [4.408, 8.079, 14.907], [2.576, 4.909, 10.314], [2.929, 2.151, 10.624], [8.716, 1.959, 11.078], [7.491, 9.409, 8.518], [9.236, 10.458, 5.432], [0.541, 7.594, 7.949], [1.69, 8.478, 11.292], [6.641, 9.567, 5.403], [3.904, 3.24, 8.61], [10.012, 4.357, 8.98], [6.743, 9.739, 9.924], [6.643, 8.289, 7.718], [3.436, 6.252, 9.795], [7.962, 4.716, 11.272], [2.436, 9.577, 12.153], [7.672, 0.173, 7.51], [0.444, 8.645, 14.587], [0.144, 10.117, 7.717], [0.609, 8.67, 5.548], [5.844, 3.1, 6.847], [0.024, 8.908, 8.797], [0.727, 7.261, 6.349], [7.322, 1.73, 5.323], [0.716, 7.203, 13.75], [2.1, 3.26, 12.631], [2.698, 7.478, 10.514], [1.306, 0.767, 5.792], [0.179, 10.134, 6.086], [1.263, 9.871, 15.376], [0.671, 2.4, 7.764], [6.765, 5.169, 12.22], [3.73, 6.478, 6.615], [7.495, 7.1, 5.589], [5.017, 1.016, 9.603], [7.357, 3.101, 6.23], [9.087, 1.382, 14.839], [2.565, 1.335, 18.064], [7.664, 6.737, 21.969], [1.378, 3.202, 18.188], [10.569, 6.944, 16.877], [8.812, 1.488, 22.397], [5.306, 3.254, 16.759], [9.138, 3.239, 20.584], [8.031, -0.325, 16.684], [10.489, 8.63, 18.761], [3.562, 4.984, 22.394], [1.164, 3.235, 20.391], [1.125, 8.487, 22.349], [1.42, 10.19, 18.352], [9.634, 0.061, 13.615], [8.813, 8.486, 22.397], [6.704, 3.25, 18.261], [6.413, 3.24, 20.384], [4.039, 8.327, 17.062], [4.14, 1.61, 16.738], [1.415, 6.684, 18.296], [7.664, 3.238, 21.97], [3.568, 8.491, 22.393], [6.372, 8.489, 22.338], [5.004, 8.49, 20.864], [0.173, 3.249, 16.53], [10.256, 8.488, 20.875], [3.567, 1.488, 22.393], [7.773, 5.026, 18.462], [3.883, 3.238, 20.576], [7.806, 8.518, 18.659], [2.559, 4.887, 18.485], [2.566, 8.529, 18.533], [3.888, 6.738, 20.584], [2.574, 9.699, 16.25], [5.003, 1.49, 20.863], [7.667, -0.264, 21.97], [1.123, 1.489, 22.352], [10.255, 1.489, 20.876], [2.417, 3.236, 21.974], [6.633, -0.233, 18.281], [8.056, 9.472, 13.651], [9.136, 6.741, 20.579], [6.367, 4.988, 22.341], [2.417, 6.738, 21.974], [6.414, 6.736, 20.382], [1.166, 6.74, 20.39], [5.281, 4.939, 18.757], [3.887, -0.26, 20.577], [2.782, 3.298, 16.519], [5.262, 1.46, 18.632], [2.422, -0.263, 21.975], [1.258, 0.524, 14.256], [6.707, 6.736, 18.304], [9.648, 0.955, 11.9], [10.536, 1.478, 18.617], [7.799, 1.469, 18.461], [1.12, 4.992, 22.342], [2.785, 6.692, 16.787], [8.81, 4.99, 22.393], [5.001, 4.987, 20.866], [4.065, 4.979, 17.087], [6.371, 1.49, 22.337], [5.272, 8.513, 18.716], [10.567, 4.933, 18.671], [9.15, 1.594, 16.87], [7.976, 6.97, 16.647], [9.14, -0.262, 20.584], [1.166, -0.263, 20.394], [6.415, -0.263, 20.384], [9.152, 8.483, 17.185], [10.251, 4.991, 20.869], [9.222, 5.102, 16.842], [5.291, 6.675, 16.904], [4.189, 1.167, 14.729], [6.011, 9.896, 14.363], [1.601, 4.243, 14.674], [0.166, 10.195, 16.58], [8.026, 3.208, 16.671], [5.228, 10.171, 16.715], [2.283, 6.782, 13.906], [3.092, 0.962, 12.853]]}, "notes_on_the_results": {"known_limit": "Where our DFT code holds a lanthanide's 4f shell in the core, it uses pslibrary's PAW files with an added f projector. That projector was set by agreement with VASP, so a repeat in VASP isn't wholly independent. "}, "run_times": ["melt and quench of 2 cells with the learned potential PET-MAD, 64 runs (154 atoms): 1,974 to 5,751 s each on 4 vCPUs (AMD EPYC, Intel Xeon).", "r²SCAN relaxation in our DFT code, 128 runs (154 atoms): 101 to 719 s each on 16 vCPUs (AMD EPYC, Intel Xeon).", "HSE06 single point in our DFT code, 4 runs (154 atoms): 476 to 935 s each on 16 vCPUs (AMD EPYC, Intel Xeon)."]}